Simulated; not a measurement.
{"formula": "CoSbP", "space_group": "P2_1/c", "property": "Bader charges", "method": {"name": "r²SCAN, with Bader's analysis of the density", "program": "our DFT code", "known_error": "In our tests on over 100 crystals, our DFT code's and VASP's mean charges of an element differed by 0.01 e in the median, and by about 0.3 e at most, in perchlorates, where our DFT code's match a calculation with all the electrons."}, "notes": ["A Bader charge is not an oxidation state: in a salt it's usually smaller, and in an alloy it also counts how the atoms share the space.", "Our own script averages the atoms' charges, and gives any maximum of the density on a bond between two like atoms of a non-metal or metalloid to those atoms.", "The values leave out spin–orbit coupling.", "The remaining notes are on the crystal's structure and ground state.", "r²SCAN puts the magnetic metals Cr, Fe and Co too low in energy beside many of their compounds, so one that has been made can seem unstable, most of all where that element is among its competing phases."], "caution": "The crystal's structure or ground state is in some doubt; see the notes after the results.", "structure": {"cell": {"a": 6.02, "b": 5.94, "c": 6.021, "beta": 114.91}, "sites": [["Co", "4e", 0.2014, 0.0183, 0.2026], ["Sb", "4e", 0.3442, 0.6271, 0.1401], ["P", "4e", 0.1443, 0.1419, 0.8342]], "relaxed_in": "r²SCAN", "starting_structure": "a calculated one from the Alexandria database"}, "values": {"mean_charges_e": {"Co": -0.01, "Sb": 0.41, "P": -0.39}, "mean_basin_volumes_Å3": {"Co": 11.4, "Sb": 20.6, "P": 16.9}}, "ground_state": {"method": "r²SCAN", "program": "our DFT code", "energy_above_hull_meV_per_atom": 34, "magnetic_order": "none"}, "notes_on_the_results": {"notes": ["The remaining notes are on the crystal's structure and ground state.", "In r²SCAN, a gap as narrow as this crystal's is often half the real one, or less."]}, "run_times": {"this_property": ["Our DFT code, r²SCAN single point with Bader charges (12 atoms, 192 k-points): 47 s on 4 vCPUs (AMD EPYC)."]}}